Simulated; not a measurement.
{"formula": "Ca5In", "space_group": "C2/m", "property": "Bader charges", "method": {"name": "r²SCAN, with Bader's analysis of the density", "program": "our DFT code", "known_error": "In our tests on over 100 crystals, our DFT code's and VASP's mean charges of an element differed by 0.01 e in the median, and by about 0.3 e at most, in perchlorates, where our DFT code's match a calculation with all the electrons."}, "notes": ["A Bader charge is not an oxidation state: in a salt it's usually smaller, and in an alloy it also counts how the atoms share the space.", "Our own script averages the atoms' charges, and gives any maximum of the density on a bond between two like atoms of a non-metal or metalloid to those atoms.", "Electrons between the atoms, as in an electride, count as an atom's unless the density has a maximum there."], "caution": "Some of these results are doubtful; see the notes after them.", "structure": {"cell": {"a": 13.344, "b": 4, "c": 9.243, "beta": 112.3}, "sites": [["Ca", "2a", 0, 0, 0], ["Ca", "4i", 0.3328, 0, 0.2109], ["Ca", "4i", 0.3627, 0, 0.6348], ["In", "2c", 0, 0, 0.5]], "relaxed_in": "r²SCAN", "starting_structure": "a calculated one from the Alexandria database"}, "values": {"mean_charges_e": {"Ca": null, "In": -2.65}, "mean_basin_volumes_Å3": {"Ca": 30.2, "In": 64.2}, "electrons_outside_the_atoms_per_formula_unit": null}, "ground_state": {"method": "r²SCAN", "program": "our DFT code", "energy_above_hull_meV_per_atom": 68, "magnetic_order": "antiferromagnetic", "kind_of_order_is_decided_in_this_method": false}, "notes_on_the_results": {"notes": ["The density has maxima away from the nuclei, whose 0.67 electrons per formula unit belong to no atom.", "Some are so faint that a small change of the density could remove them. Ca has +0.66 e with them and about +0.53 without, so its charge is not settled.", "The basins leave out 6% of the cell, where the density is under 0.001 electrons per bohr³ or belongs to no atom.", "The remaining notes are on the crystal's structure and ground state.", "Another structure of this formula, one from Alexandria in space group P4/mmm, lies 9 meV per atom below the crystal.", "Only some starts reach its moments, and DFT often gives such a metal moments that the real one lacks, so this one's may not be real."]}, "run_times": {"this_property": ["Our DFT code, r²SCAN single point with Bader charges, 2 runs (12 atoms, 216 k-points, spin-polarised): 3.7 to 5.7 min each on 16 vCPUs (AMD EPYC)."]}}